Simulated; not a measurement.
{"formula": "Cs2CaCrBr6", "space_group": "C2/m", "property": "magnetic ground state among collinear orders", "method": {"name": "r²SCAN+U+rVV10 (U = 1 eV on Cr)", "program": "dft", "known_error": "On oxides and halides with a U in our tests, it told rightly whether a magnet has a net moment or is an antiferromagnet in 158 of 184, missed measured ordered moments by 0.3 μB on average, and gave an order to 10 of 11 that really have none. Its competing phases and elements may have used any of our builds. Put on one zero, their energies agreed within 0.13 meV per atom in nine of ten, but about one magnetic run in fifty ended in another state."}, "notes": ["The moments are spins alone, and a site's is that within a sphere whose radius is about 0.4 of its atom's shortest bond.", "In our tests on five chlorides and bromides, the gap in r²SCAN with a U was up to 1.5 eV too narrow.", "With a U, an order of the d orbitals can distort a crystal far more than it really does."], "caution": "Some of these results are doubtful; see the notes after them.", "structure": {"cell": {"a": 13.382, "b": 7.496, "c": 6.8, "beta": 92.24}, "sites": [["Cs", "4i", 0.3255, 0, 0.2678], ["Ca", "2a", 0, 0, 0], ["Cr", "2c", 0, 0, 0.5], ["Br", "4i", 0.1759, 0, 0.7801], ["Br", "8j", 0.0777, 0.245, 0.2884]], "relaxed_in": "r²SCAN+U+rVV10 (U = 1 eV on Cr)", "starting_structure": "a calculated one from the Alexandria database"}, "values": {"magnetic_order": "antiferromagnetic", "kind_of_order_is_decided_in_this_method": false, "net_moment_μB_per_formula_unit": 0.0, "site_moments_μB": {"Cr": [3.58, -3.58]}, "list_of_orders": [{"order": "the ground state's order (spins opposed in all of the Cr–Cr pairs at 6.80 Å, none at 7.50 Å and none at 7.67 Å)", "energy_meV_per_magnetic_atom": -0.5}, {"order": "spins opposed in all of the Cr–Cr pairs at 6.80 Å, all at 7.50 Å and half at 7.67 Å", "energy_meV_per_magnetic_atom": -0.2}, {"order": "parallel spins", "energy_meV_per_magnetic_atom": 0}, {"order": "spins opposed in none of the Cr–Cr pairs at 6.80 Å, all at 7.50 Å and half at 7.67 Å", "energy_meV_per_magnetic_atom": 0.2}]}, "ground_state": {"method": "r²SCAN+U+rVV10", "program": "dft", "energy_above_hull_meV_per_atom": 16}, "notes_on_the_results": {"notes": ["By their coarse meshes of k-points, the list's energies can be several meV off.", "The crystal's relaxation began in space group P-3m1 with 10 atoms in the primitive cell, and didn't keep that symmetry.", "The magnetic order is undecided, since the lowest states are too close to rank with confidence. One of them has a net moment of 4.0 μB per formula unit, and the values are for another. Spins are opposed in all of the Cr–Cr pairs at 6.80 Å and in none at 7.50 Å. The spins form alternating (001) layers, 6.8 Å apart. With its spins parallel, the net moment is 4.00 μB per formula unit, which counts the spin outside the spheres too.", "This is the lowest state found from seven collinear starts. The list's distances and energies, per Cr, are from rougher runs with fewer k-points, on the structure relaxed from parallel spins. With the full k-points, and relaxed only where that promised a gain, this state lies 0.5 meV per Cr below parallel spins. Relaxing this order promised next to no gain, so its structure is the one to which the parallel start relaxed. In the rougher runs, an opposed order at +0.2 meV per Cr has a gap in r²SCAN+U+rVV10 that is 0.16 eV wider than parallel spins'. The list leaves out further states, from +1.1 up.", "The electrons with a U may settle in several states, and this is the lowest that a search found in this cell. The orbitals with a U have less symmetry than the starting structure, and the atoms were free to follow. A run that starts from free atoms' orbitals, with high parallel spins, ends instead in a metal. That lies 14 meV per atom above the lowest state that a search of the orbitals finds, with both on a starting guess that a learned potential had relaxed and DFT hadn't."]}}